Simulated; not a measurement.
{"formula": "Si3N4", "space_group": "P6_3/m", "property": "a dopant's or impurity's charge states, levels and formation energy", "of": {"defect": "Sb on Si's site"}, "series": ["Guests on Si's site in Si3N4 (P6_3/m)", "Sb on Si's site in different crystals"], "results": {"r²SCAN": {"method": {"name": "r²SCAN supercell at one k-point, searched from several starting structures in PBEsol, corrected for its size, and set against HSE06's band edges, with the energies of the states that are stable or nearly so from a larger supercell of 168 atoms", "program": "VASP 6.6.1 for the supercells and the alignment of the band edges, and our DFT code for the host's permittivities, gap in HSE06 and competing phases, with our own scripts for the search, the relaxations and the size correction", "known_error": "As it's run here, 16 levels of single donors were 0.12 eV from measured ones on average, or 39% of their mean depth. It gave no value for 4 more, which may be the harder ones. The tests of the method as it's run here weren't blind: the calculation, and our rules for which values count, were refined after results on those cases had been seen, though nothing was fitted to them. With earlier builds and no larger supercell, a blind test missed our pass mark on 20 donors, whose depths were 0.15 eV from measured ones on average (75% of the mean depth). Formation energies were checked only for 8 interstitial 3d metals in Si, and were 0.43 eV (16%) from measured ones on average, and mostly too low.", "formation_energies": "They are VASP's, all shifted by under 0.01 eV, which is our DFT code's difference from it on single points at a charge of −1, each with its own elements. That is because VASP's PAW files here are lighter."}, "values": {"host_band_gap_in_HSE06_eV": 5.77, "stable_charges": [1, -1, -2, -3], "transition_levels": [{"charges": "+1/-1", "above_valence_band_eV": 2.87, "below_conduction_band_eV": 2.89}, {"charges": "-1/-2", "above_valence_band_eV": 5.07, "below_conduction_band_eV": 0.7}, {"charges": "-2/-3", "above_valence_band_eV": 5.22, "below_conduction_band_eV": 0.55}], "formation_energy_with_fermi_level_at_valence_band_top_eV": {"+1": 2.33, "0": 5.68, "-1": 8.07, "-2": 13.14, "-3": 18.36, "-4": 24.42, "-5": 30.27}, "formation_energy_with_fermi_level_in_mid_gap_eV": 5.19, "growth_for_these_energies": {"favours_the_defect": "most", "chemical_potentials_from_elements_at_0_K_eV": {"Sb": 0.0, "Si": -1.6}, "in_equilibrium_with": ["N₂ gas at 1000 K and 1 bar", "elemental Sb"]}, "unpaired_electrons": {"+1": 0, "-1": 0, "-2": 1, "-3": 0}, "capture_of_a_carrier": {"charge_before": 0, "captures": "hole", "zero_phonon_line_eV": 3.36, "relaxation_energy_eV": 1.17, "mean_phonon_energy_meV": 83, "huang_rhys_factor": 14.1, "classical_barrier_to_nonradiative_capture_eV": 1.01, "emission_peak_if_radiative_eV": 2.18, "emission_width_at_300_K_eV": 0.77}}, "bader_charges": {"method": "Bader's partition of r²SCAN's density in our DFT code, on VASP's structures and spins, in units of e. They are usually much smaller than formal charges.", "by_the_cell's_charge": {"+1": {"guest": 2.61, "atom_that_it_replaces": 3.22, "nearest_neighbours": [{"element": "N", "count": 4, "mean_charge": -2.09, "in_the_perfect_crystal": -2.41}]}, "−1": {"guest": 1.67, "atom_that_it_replaces": 3.22, "nearest_neighbours": [{"element": "N", "count": 3, "mean_charge": -2.17, "in_the_perfect_crystal": -2.41}]}, "−2": {"guest": 1.12, "atom_that_it_replaces": 3.22, "nearest_neighbours": [{"element": "N", "count": 4, "mean_charge": -2.26, "in_the_perfect_crystal": -2.41}]}, "−3": {"guest": 0.6, "atom_that_it_replaces": 3.22, "nearest_neighbours": [{"element": "N", "count": 3, "mean_charge": -2.27, "in_the_perfect_crystal": -2.41}]}}}, "second_code": {"method": "Our DFT code repeated the stable states in r²SCAN as single points on VASP's structures and spins, with its own PAW files and its own energies of the elements. It then searched each for a lower electronic state, with the spin free and the atoms held. The structures, the band edges, any change in a larger supercell and any hydrogen-like estimate are taken from the first calculation, so those aren't checked.", "levels_above_valence_band": {"(+1/−1)": {"VASP_eV": 2.87, "dft_eV": 2.88, "difference_as_percent_of_the_gap": 0.2}, "(−1/−2)": {"VASP_eV": 5.07, "dft_eV": 5.06, "difference_as_percent_of_the_gap": -0.1}, "(−2/−3)": {"VASP_eV": 5.22, "dft_eV": 5.2, "difference_as_percent_of_the_gap": -0.4}}, "formation_energy_from_the_elements_in_mid_gap": {"VASP_eV": 6.8, "dft_eV": 6.79, "difference_as_percent": 0.0}, "search_by_charge": {"+1": "It found no state more than 0.05 eV lower.", "−1": "It found no state more than 0.05 eV lower.", "−2": "It found no state more than 0.05 eV lower.", "−3": "It found no state more than 0.05 eV lower."}}, "g0w0": {"method": "Our DFT code ran G₀W₀ from r²SCAN, without spin–orbit coupling, on the host's own cell, with a k-mesh of 5×2×2, and on the defect's closed shells, with the supercell's 84 sites and one k-point. A closed shell's quasiparticle gives the level with the atoms held, and our own code corrects that for the cell's size, taking its charge as a point. VASP's energy of the relaxation that follows is added where an electron leaves, and subtracted where one arrives. A level that takes several electrons at once is the mean of its steps. These levels weren't converged in the cell's size or checked against measurements, and a d or f level can depend strongly on the functional from which G₀W₀ starts.", "host's_gap_eV": 6.63, "levels": {"(+1/−1)": {"r²SCAN's_level_as_percent_of_HSE06's_gap": 50, "G₀W₀'s_level_above_its_valence_band_eV": 3.13, "as_percent_of_its_gap": 47, "steps": [{"from_charge": 1, "to_charge": 0, "G₀W₀'s_level_with_the_atoms_held_eV": 4.78, "r²SCAN's_relaxation_energy_eV": 1.08, "change_in_a_larger_supercell_eV": -0.01}, {"from_charge": -1, "to_charge": 0, "G₀W₀'s_level_with_the_atoms_held_eV": 1.31, "r²SCAN's_relaxation_energy_eV": 1.2, "change_in_a_larger_supercell_eV": 0.06}]}, "(−1/−2)": {"r²SCAN's_level_as_percent_of_HSE06's_gap": 88, "G₀W₀'s_level_above_its_valence_band_eV": 5.47, "as_percent_of_its_gap": 82, "steps": [{"from_charge": -1, "to_charge": -2, "G₀W₀'s_level_with_the_atoms_held_eV": 6.38, "r²SCAN's_relaxation_energy_eV": 0.91, "change_in_a_larger_supercell_eV": -0.01}]}, "(−2/−3)": {"r²SCAN's_level_as_percent_of_HSE06's_gap": 90, "G₀W₀'s_level_above_its_valence_band_eV": 5.49, "as_percent_of_its_gap": 83, "steps": [{"from_charge": -3, "to_charge": -2, "G₀W₀'s_level_with_the_atoms_held_eV": 4.04, "r²SCAN's_relaxation_energy_eV": 1.32, "change_in_a_larger_supercell_eV": 0.13}]}}}}, "HSE06": {"method": {"name": "HSE06 supercell at one k-point, with the atoms relaxed from where r²SCAN left them after a search in PBEsol, and corrected for its size, with r²SCAN's changes of energy in a larger supercell of 168 atoms", "program": "Our DFT code, after the semilocal runs in VASP 6.6.1, with our own scripts for the search, the relaxations and the size correction", "known_error": "As it's run here, 19 levels of single donors were 0.10 eV from measured ones on average, or 32% of their mean depth. It gave no value for 1 more, which may be the harder ones. The tests of the method as it's run here weren't blind: the calculation, and our rules for which values count, were refined after results on those cases had been seen, though nothing was fitted to them. With an earlier build of VASP, no larger supercell and the atoms held, a blind test missed our pass mark on 20 donors, whose depths were 0.13 eV from measured ones on average (59% of the mean depth)."}, "values": {"host_band_gap_eV": 5.77, "stable_charges": [1, -1, -3], "further_charges_may_be_stable": true, "transition_levels": [{"charges": "+1/-1", "above_valence_band_eV": 2.91, "below_conduction_band_eV": 2.86}, {"charges": "-1/-3", "above_valence_band_eV": 5.06, "below_conduction_band_eV": 0.71}]}}, "DD-RSH-CAM": {"method": {"name": "DD-RSH-CAM supercell at one k-point, with the atoms relaxed from where r²SCAN left them after a search in PBEsol, and corrected for its size, with r²SCAN's changes of energy in a larger supercell of 168 atoms", "program": "Our DFT code, after the semilocal runs in VASP 6.6.1, with our own scripts for the search, the relaxations and the size correction", "known_error": "As it's run here, 20 levels of single donors were 0.15 eV from measured ones on average, or 50% of their mean depth, and mostly too deep. The tests of the method as it's run here weren't blind: the calculation, and our rules for which values count, were refined after results on those cases had been seen, though nothing was fitted to them. With an earlier build of VASP, no larger supercell and the atoms held, a blind test missed our pass mark on 17 donors, whose depths were 0.19 eV from measured ones on average (79% of the mean depth)."}, "values": {"host_band_gap_eV": 6.87, "stable_charges": [1, -1, -2, -3, -5], "transition_levels": [{"charges": "+1/-1", "above_valence_band_eV": 3.68, "below_conduction_band_eV": 3.19}, {"charges": "-1/-2", "above_valence_band_eV": 5.8, "below_conduction_band_eV": 1.08}, {"charges": "-2/-3", "above_valence_band_eV": 5.82, "below_conduction_band_eV": 1.05}, {"charges": "-3/-5", "above_valence_band_eV": 6.59, "below_conduction_band_eV": 0.28}]}}}, "agreement": "The functionals r²SCAN, HSE06 and DD-RSH-CAM agree that this defect can turn positive (a donor level) or negative (an acceptor level), but not on its charges: in r²SCAN it is stable at a charge of +1, −1, −2 and −3; in HSE06 at +1, −1 and −3; in DD-RSH-CAM at +1, −1, −2, −3 and −5. A level counts here however deep it is, and needn't dope the crystal. Further charges may be stable in HSE06. Of the levels that can be compared, (−2/−3) differs most: r²SCAN and DD-RSH-CAM put it 90% and 85% of the way up their gaps, and differ by 5% of the gap. These results aren't independent: the hybrids start from r²SCAN's structures and spins, or from each other's, and try no other charge, and r²SCAN takes HSE06's band edges.", "formation_energy_from_the_elements_in_mid_gap": {"about": "The guest comes from its element at 0 K, and any atom that it replaces returns to its own, so no compound limits their chemical potentials. The Fermi level is in the middle of HSE06's gap, and each method has its own lowest charge there. The elements have r²SCAN's structures and magnetic orders in each method, but for weak moments and moves worth under 0.05 eV, and any change that r²SCAN found in a larger supercell is added in each. Unless it's noted otherwise, the r²SCAN and rev-vdW-DF2 values are VASP's, shifted by our DFT code's difference from it on single points in r²SCAN. The HSE06 value comes from the same code and supercells as its levels, with no dispersion forces. The rev-vdW-DF2 value comes from single points in VASP on r²SCAN's structures and spins, at each charge within 0.5 eV of the lowest in r²SCAN. HSE06's and rev-vdW-DF2's formation energies haven't been checked against measurements. The charge in mid-gap is −1 in r²SCAN, +1 in HSE06, −1 in rev-vdW-DF2.", "r²SCAN": {"program": "VASP, shifted towards our DFT code", "charge": -1, "energy_eV": 6.79}, "HSE06": {"program": "our DFT code", "charge": 1, "energy_eV": 6.76, "by_charge_with_fermi_level_at_valence_band_top_eV": {"+1": 3.88, "−1": 9.69, "−3": 19.8}}, "rev-vdW-DF2": {"program": "VASP, shifted towards our DFT code", "charge": -1, "energy_eV": 6.36}, "agreement": {"on_the_sign": "they agree", "spread_eV": 0.43, "spread_as_percent_of_the_mean_size": 6}}, "explaining_quantities": {"about": "These are for the first supercell, and the charges that came out stable, except those whose energy is only an estimate. Each functional relaxes from the last one's structure, and stops once it's predicted to gain under 8 meV more (16 in r²SCAN, after its first step), so distances may be a few hundredths of an Å off its own minimum, or still the last one's. One k-point can split bonds that should be equal, by as much as 6% for a soft centre in a narrow gap, and so a splitting of that size doesn't show a real distortion. A guest's move off its site may be false too. Orbitals are Kohn–Sham ones at the supercell's one k-point, which misses the band edges, and count from that functional's own valence-band top with no correction for the cell's charge, so they aren't transition levels. The nearest atoms needn't all be bonded.", "host_band_edges_on_r²SCAN's_structure_with_the_mean_potentials_aligned": {"r²SCAN": {"valence_band_top_eV": 0.0, "conduction_band_bottom_eV": 4.98}, "HSE06": {"valence_band_top_eV": -0.69, "conduction_band_bottom_eV": 5.08}}, "host_static_permittivity_in_r²SCAN_principal_values": [7.8, 7.8, 7.8], "r²SCAN": {"moments_and_shares": "within VASP's atomic spheres", "nearest_atoms_of_the_replaced_atom_Å": {"N": [1.73, 1.73, 1.74, 1.74]}, "by_charge": {"+1": {"no_atom_moved_in_this_functional": true, "nearest_atoms_Å": {"N": [1.93, 1.93, 1.94, 1.95]}, "guest_off_its_site_Å": 0.11, "largest_move_of_a_host_atom_Å": 0.24, "the_cell's_moment_μB": 0, "highest_filled_orbital": {"eV": -0.34, "percent_on_the_guest": 0}, "lowest_empty_orbital": {"eV": 3.44, "percent_on_the_guest": 34}}, "-1": {"nearest_atoms_Å": {"N": [2.04, 2.07, 2.07, 2.53]}, "guest_off_its_site_Å": 1.7, "largest_move_of_a_host_atom_Å": 0.25, "the_cell's_moment_μB": 0, "highest_filled_orbital": {"eV": 0.87, "percent_on_the_guest": 0}, "lowest_empty_orbital": {"eV": 4.34, "percent_on_the_guest": 48}}, "-2": {"nearest_atoms_Å": {"N": [2.08, 2.23, 2.27, 2.53]}, "guest_off_its_site_Å": 1.86, "largest_move_of_a_host_atom_Å": 0.25, "the_cell's_moment_μB": 1, "moment_on_the_guest_μB": 0.25, "highest_filled_orbital": {"eV": 3.35, "percent_on_the_guest": 51}, "lowest_empty_orbital": {"eV": 4.47, "percent_on_the_guest": 51}}, "-3": {"nearest_atoms_Å": {"N": [2.12, 2.19, 2.55], "Si": [2.82]}, "guest_off_its_site_Å": 1.99, "largest_move_of_a_host_atom_Å": 0.79, "the_cell's_moment_μB": 0, "highest_filled_orbital": {"eV": 2.5, "percent_on_the_guest": 51}, "lowest_empty_orbital": {"eV": 4.77, "percent_on_the_guest": 45}}}}, "HSE06": {"moments_and_shares": "Hirshfeld's and Voronoi's, in our DFT code", "nearest_atoms_of_the_replaced_atom_Å": {"N": [1.73, 1.73, 1.74, 1.74]}, "by_charge": {"+1": {"nearest_atoms_Å": {"N": [1.92, 1.92, 1.92, 1.93]}, "guest_off_its_site_Å": 0.09, "largest_move_of_a_host_atom_Å": 0.21, "the_cell's_moment_μB": 0, "highest_filled_orbital": {"eV": -0.37, "percent_on_the_guest": 0}, "lowest_empty_orbital": {"eV": 4.63, "percent_on_the_guest": 29}}, "-1": {"nearest_atoms_Å": {"N": [2.03, 2.04, 2.04, 2.52]}, "guest_off_its_site_Å": 1.68, "largest_move_of_a_host_atom_Å": 0.23, "the_cell's_moment_μB": 0, "highest_filled_orbital": {"eV": 0.83, "percent_on_the_guest": 0}, "lowest_empty_orbital": {"eV": 5.38, "percent_on_the_guest": 34}}, "-3": {"nearest_atoms_Å": {"N": [2.1, 2.17, 2.55], "Si": [2.81]}, "guest_off_its_site_Å": 1.95, "largest_move_of_a_host_atom_Å": 0.79, "the_cell's_moment_μB": 0, "highest_filled_orbital": {"eV": 2.82, "percent_on_the_guest": 45}, "lowest_empty_orbital": {"eV": 5.71, "percent_on_the_guest": 30}}}}, "DD-RSH-CAM": {"moments_and_shares": "Hirshfeld's and Voronoi's, in our DFT code", "nearest_atoms_of_the_replaced_atom_Å": {"N": [1.73, 1.74, 1.74, 1.74]}, "by_charge": {"+1": {"nearest_atoms_Å": {"N": [1.91, 1.92, 1.92, 1.93]}, "guest_off_its_site_Å": 0.08, "largest_move_of_a_host_atom_Å": 0.21, "the_cell's_moment_μB": 0, "highest_filled_orbital": {"eV": -0.39, "percent_on_the_guest": 0}, "lowest_empty_orbital": {"eV": 5.85, "percent_on_the_guest": 28}}, "-1": {"nearest_atoms_Å": {"N": [2.02, 2.05, 2.05, 2.53]}, "guest_off_its_site_Å": 1.67, "largest_move_of_a_host_atom_Å": 0.24, "the_cell's_moment_μB": 0, "highest_filled_orbital": {"eV": 0.87, "percent_on_the_guest": 0}, "lowest_empty_orbital": {"eV": 6.42, "percent_on_the_guest": 34}}, "-2": {"nearest_atoms_Å": {"N": [2.05, 2.22, 2.27, 2.54]}, "guest_off_its_site_Å": 1.85, "largest_move_of_a_host_atom_Å": 0.25, "the_cell's_moment_μB": 1, "moment_on_the_guest_μB": 0.47, "highest_filled_orbital": {"eV": 3.9, "percent_on_the_guest": 44}, "lowest_empty_orbital": {"eV": 6.38, "percent_on_the_guest": 38}}, "-3": {"nearest_atoms_Å": {"N": [2.09, 2.17, 2.56], "Si": [2.86]}, "guest_off_its_site_Å": 1.96, "largest_move_of_a_host_atom_Å": 0.8, "the_cell's_moment_μB": 0, "highest_filled_orbital": {"eV": 3.09, "percent_on_the_guest": 47}, "lowest_empty_orbital": {"eV": 6.84, "percent_on_the_guest": 29}}, "-5": {"nearest_atoms_Å": {"N": [2.16, 2.64], "Si": [2.6, 2.66]}, "guest_off_its_site_Å": 2.1, "largest_move_of_a_host_atom_Å": 0.86, "the_cell's_moment_μB": 0, "highest_filled_orbital": {"eV": 3.21, "percent_on_the_guest": 38}, "lowest_empty_orbital": {"eV": 7.04, "percent_on_the_guest": 13}}}}}, "structure": {"host": {"relaxed_in": "r²SCAN", "relaxed_by": "our DFT code", "cell": {"a": 7.606, "c": 2.906}, "sites": [["Si", "6h", 0.1754, 0.406, 0.25], ["N", "2c", "1/3", "2/3", 0.25], ["N", "6h", 0.3303, 0.2991, 0.25]], "starting_structure": "a measured one from the Crystallography Open Database"}, "defect_in_r²SCAN": {"supercell_vectors_Å": [[3.803, -6.587, 5.812], [-7.606, 0.0, 5.812], [-3.803, -6.587, -5.812]], "the_16_nearest_atoms_from_the_guest_by_charge_Å": {"+1": [["N", 0.34, 1.9, 0.0], ["N", -0.81, -0.63, 1.64], ["N", -0.81, -0.62, -1.65], ["N", 1.79, -0.78, 0.0], ["N", -2.41, 1.63, 0.0], ["Si", 0.1, -0.05, 2.99], ["Si", 0.1, -0.03, -2.99], ["Si", -1.12, 2.82, 0.0], ["Si", -2.22, -1.62, -1.5], ["Si", -2.22, -1.62, 1.49], ["Si", 1.98, 2.44, -0.01], ["Si", 2.56, -1.2, 1.48], ["Si", 2.56, -1.21, -1.49], ["N", -2.09, -2.5, 0.0], ["N", 0.29, 1.66, 2.88], ["N", 0.31, 1.67, -2.88]], "-1": [["N", 1.74, 1.05, 0.01], ["N", -0.94, 1.01, 1.54], ["N", -0.96, 1.02, -1.52], ["N", -2.41, -0.76, 0.0], ["Si", -2.43, 0.17, 1.52], ["Si", -2.44, 0.16, -1.52], ["Si", 2.46, 0.58, -1.45], ["Si", 2.47, 0.58, 1.47], ["N", 2.55, -1.17, -1.44], ["N", 2.55, -1.18, 1.47], ["Si", -2.12, -2.51, 0.0], ["Si", -0.1, 1.68, -2.84], ["Si", -0.07, 1.66, 2.85], ["Si", 2.57, -2.13, 0.01], ["N", 1.17, -3.17, 0.01], ["N", 1.51, 1.0, -2.86]], "-2": [["N", 1.7, 1.19, -0.01], ["N", -1.04, 1.28, 1.5], ["N", -1.06, 1.3, -1.53], ["N", -2.45, -0.62, -0.02], ["Si", -2.44, 0.35, 1.48], ["Si", 2.4, 0.72, 1.45], ["Si", -2.44, 0.35, -1.52], ["Si", 2.39, 0.72, -1.48], ["N", 2.56, -1.03, -1.47], ["N", 2.58, -1.03, 1.45], ["Si", -2.17, -2.35, -0.03], ["N", 1.14, -3.02, -0.01], ["Si", 2.56, -1.98, -0.01], ["Si", -0.14, 1.82, 2.81], ["Si", -0.16, 1.84, -2.84], ["N", -1.31, -2.8, 1.42]], "-3": [["N", 1.67, 1.3, -0.09], ["N", -1.03, 1.34, 1.4], ["N", -2.49, -0.53, -0.04], ["Si", -2.3, 0.48, -1.55], ["Si", -2.47, 0.44, 1.42], ["Si", 2.4, 0.84, 1.35], ["Si", 2.35, 0.86, -1.55], ["N", -1.49, 1.93, -1.84], ["N", 2.52, -0.89, -1.56], ["Si", -2.17, -2.25, -0.08], ["N", 2.68, -0.88, 1.35], ["N", 1.17, -2.91, -0.11], ["Si", 2.58, -1.84, -0.09], ["N", -1.33, -2.74, 1.34], ["Si", -0.13, 1.93, 2.71], ["N", -1.29, -2.67, -1.53]]}}}, "notes": {"on all the methods": ["Charges from +1 to −5 were calculated, in a supercell of 84 atoms whose images lie 9.6 Å apart. There, at one mean-value k-point, away from Γ, VASP relaxed 113 defect structures with PBEsol, and then, with r²SCAN, the best at each charge that the defect held. A relaxation stops, often at its first step in the second functional, once it is predicted to gain under 4 meV more in the first or 8 meV in the second (16 after its first step), and that gain is counted. One that runs out of steps may have up to 50 meV left. The size correction (after Kumagai and Oba) uses a static permittivity of 7.7 to 7.8 by axis. Of the structures in PBEsol, 64 began from random distortions, at charges of +1, −1, −2, −3, −4 and −5, and one of these came to no usable end. Where PBEsol left other forms near the best there, the lowest few were relaxed in r²SCAN too. Last, 14 in PBEsol began from the best structure of a nearby charge. That stage found no clearly lower state that is counted.", "Only the nearest neighbours are listed, so longer bonds may be left out.", "Every value leaves out spin–orbit coupling, which in r²SCAN hardly changes the host's gap.", "The host was relaxed with its symmetry kept. On a coarser k-mesh that both codes took, VASP's gap with the supercell's PAW files differs from our DFT code's in HSE06 by −0.003 eV (−0.1%), and in DD-RSH-CAM by +0.005 eV (+0.1%).", "DD-RSH-CAM's share of exact exchange comes from the electronic permittivity in r²SCAN, and wasn't made self-consistent. Fitted to the screening in the random-phase approximation on r²SCAN's bands, its inverse range is 1.46 Å⁻¹.", "The search can still miss a lower structure. In 91 settled defects of a random sample, twelve further random starting structures at each charge that they held lowered the least energy at some Fermi level by over 0.1 eV in 11, in r²SCAN's first supercell. The median of those falls was 0.4 eV (17% of the gap), and the largest 1.9 eV. Counting unstable charges too, 27 of 424 states fell by over 0.1 eV. This record's values include no such further random structures.", "To scale any error here, 0.1 eV is 1.7% of this crystal's gap in HSE06. The tests and other runs of ours that the methods' notes cite mostly used earlier builds of the programs."], "on r²SCAN": ["Aligned by the mean electrostatic potential, HSE06's valence-band top lies 0.69 eV below r²SCAN's, and its conduction-band bottom 0.10 eV above r²SCAN's, whose gap is 4.98 eV with the supercell's settings. Unless it is said below, a deep level stays put while those edges move, so its depth changes by that edge's shift.", "With r²SCAN, VASP also relaxed the states that are stable or nearly so in a larger supercell, of 168 atoms whose images lie 13.2 Å apart, and corrected them likewise. That changed their energies by −0.03 eV at +1, −0.04 eV at 0, +0.02 eV at −1, +0.01 eV at −2, +0.15 eV at −3, +0.18 eV at −4 and +0.24 eV at −5. The results include those changes, while the structures and the relaxation that follows a capture are the first cell's. Any other charge takes the change of the nearest one that was repeated. Counting from the valence-band top, the first cell alone gave (+1/−1) at 2.85 eV; (−1/−2) at 5.08 eV; (−2/−3) at 5.08 eV. A still larger cell might move (−2/−3) by up to as much again, either way.", "The level (+1/−1) takes more than one electron at once (negative U), and there the charge 0 lies 0.48 eV higher.", "At a charge of +1, it has 4 N at 1.94 Å, where Si had 4 N at 1.73 Å. At a charge of −1, it has 3 N at 2.04 to 2.07 Å, where Si had 4 N at 1.73 Å (of which 1 N is now 3.50 Å away), and lies 1.7 Å off the site. At a charge of −2, with one unpaired electron and 52% of the atoms' spin on one Sb, it has 4 N at 2.08 to 2.53 Å, where Si had 4 N at 1.73 Å (of which 1 N is now 3.68 Å away), and lies 1.9 Å off the site. At a charge of −3, it has 3 N at 2.12 to 2.55 Å, where Si had 4 N at 1.73 Å (of which 2 N are now 3.06 to 3.82 Å away), and lies 2.0 Å off the site, and one N atom has moved 0.8 Å away from the defect's site.", "At a charge of −5 it or the atoms near it can rearrange, but the best such structure that was found misses being stable by 0.37 eV where it comes nearest: it has 2 N at 2.19 to 2.66 Å and 2 Si at 2.60 to 2.65 Å, where Si had 4 N at 1.73 Å (of which 3 N are now 3.10 to 3.99 Å away), and lies 2.1 Å off the site, and 2 N atoms have moved 0.8 Å away from the defect's site.", "At a charge of 0 the defect can capture a hole from the valence-band top, which frees 3.36 eV. The atoms then move, by 2.2 amu^½ Å in mass-weighted distance, and give 1.17 eV to phonons, so the emission peaks at 2.18 eV. Of that relaxation, 0.23 eV is the correction for the cell's size, mostly for the ions' polarisation beyond it. The motion and its forces are only those within the cell. By the forces that set off that motion, the phonons' mean energy is 83 meV, and so the Huang–Rhys factor is 14. That makes the band 0.74 eV wide at half its height in the cold, and 0.77 eV at 300 K. The two states' parabolas cross 1.0 eV up, which is the classical barrier to capture without light. Any error in HSE06's gap passes into these energies. This capture is at the level (+1/0), 3.36 eV above the valence-band top and 2.41 eV below the conduction-band bottom. That isn't among the levels above, since the state at a charge of 0 misses being stable by 0.48 eV where it comes nearest. In that state, with one unpaired electron and 79% of the atoms' spin on one Sb and two N, it has 4 N at 2.00 to 2.03 Å, where Si had 4 N at 1.73 Å. Stiff modes rule the phonons' mean energy, so the Huang–Rhys factor is a lower bound. The hole is taken from its band's edge, though by this method it first traps itself in this crystal, by 0.16 eV, which would lower the zero-phonon line by as much. In our tests of an earlier version of this method in GaN, emission peaks were 0.15 to 0.9 eV too low, or 4 to 26% of its gap.", "N₂ is taken as no richer than at 1000 K and 1 bar, and all else is at 0 K.", "The supercell's shape and volume were held, and the strain around this Sb reaches its images, so the formation energies may be too high or too low.", "The size correction reaches 4.7 eV in the first supercell, so the energy at a charge of −3, −4 and −5 is less sure. The charge −2 is stable by only 0.07 eV, which is within this method's error, so it may not be stable at all. HSE06 often makes so wide a gap too narrow, by a few tenths of an eV or, in the widest, by over 2 eV, so levels may lie further from one edge or both than is given, and one just inside the true gap may be missed. The edges' error also passes into the formation energies of charged states, and of those with a shallow or localised carrier.", "The chemical potentials rest on energies at 0 K in r²SCAN, by our DFT code, of the elements, the host and any competing phases, each relaxed within its symmetry and searched for lower magnetic states in small cells. Those phases were picked from lists of known and predicted crystals by earlier calculations and learned potentials' estimates, so one may have been missed. Unmeasured cells that seem to be only the host with a little of the guest weren't counted.", "At a charge of −3 it has moved so far that it is really an interstitial beside a vacancy."], "on HSE06": ["Our DFT code then relaxed the perfect cell and eight of the defect's structures in HSE06, on the same lattice. The perfect cell's atoms hardly moved. The valence-band top and the gap of 5.77 eV are HSE06's by our DFT code for the crystal's own cell, whose atoms were relaxed likewise, but on a k-mesh and with its symmetry kept. That hardly changed the gap.", "At each structure's end our DFT code searched for a lower electronic state, with the net spin free. The atoms were held in that search, so it can miss a state that is lower only once they have moved. For the states that count it found none more than 0.03 eV lower.", "With r²SCAN, VASP also relaxed the states that are stable or nearly so in a larger supercell, of 168 atoms whose images lie 13.2 Å apart, and corrected them likewise. That changed their energies by −0.03 eV at +1, −0.04 eV at 0, +0.02 eV at −1, +0.01 eV at −2, +0.15 eV at −3, +0.18 eV at −4 and +0.24 eV at −5. HSE06 wasn't run in that cell, and its energies at those charges are given the same changes. A still larger cell might move a level by up to as much again, either way. Any other charge takes the change of the nearest one that was repeated.", "As the Fermi level rises through the gap, the defect's charge goes from +1 to −1, then −3. (+1/−1) lies 2.91 eV above the valence-band top and 2.86 eV below the conduction-band bottom. It takes more than one electron at once (negative U), and there the charge 0 lies 0.52 eV higher. (−1/−3) lies 5.06 eV above the valence-band top and 0.71 eV below the conduction-band bottom. It takes more than one electron at once, but there the charge −2 lies 0.01 eV higher, so near that a negative U isn't shown.", "Counting from the valence-band top, the study from r²SCAN's energies, in the same gap, has (+1/−1) at 2.87 eV; (−1/−2) at 5.07 eV; (−2/−3) at 5.22 eV.", "At a charge of +1, it has 4 N at 1.92 Å, where Si had 4 N at 1.73 Å. At a charge of −1, it has 3 N at 2.04 Å, where Si had 4 N at 1.73 Å (of which 1 N is now 3.48 Å away), and lies 1.7 Å off the site. At a charge of −3, it has 3 N at 2.10 to 2.55 Å, where Si had 4 N at 1.73 Å (of which 2 N are now 3.02 to 3.79 Å away), and lies 2.0 Å off the site, and one N atom has moved 0.8 Å away from the defect's site.", "At a charge of −5 it can rearrange, but the best such structure that was found misses being stable by 0.15 eV where it comes nearest: it has 1 N at 2.17 Å and 1 Si at 2.59 Å, where Si had 4 N at 1.73 Å (of which 3 N are now 3.09 to 3.98 Å away), and lies 2.1 Å off the site, and 2 N atoms have moved 0.8 Å away from the defect's site.", "The defect's own relaxation in HSE06 gained 0.02 eV at +1, 0.02 eV at 0, 0.01 eV at −1, 0.01 eV at −2, 0.01 eV at −3, 0.02 eV at −4 and 0.02 eV at −5.", "The following capture's numbers are only for information, and aren't settled, since one of its two states isn't counted as stable. At a charge of −3 the defect can capture a hole from the valence-band top, which frees 5.05 eV. The atoms then move, by 4.1 amu^½ Å in mass-weighted distance, and give 1.25 eV to phonons, so the emission peaks at 3.80 eV. Of that relaxation, 0.08 eV is the correction for the cell's size, mostly for the ions' polarisation beyond it. The motion and its forces are only those within the cell. By the forces that set off that motion, the phonons' mean energy is 50 meV, and so the Huang–Rhys factor is 25. That makes the band 0.59 eV wide at half its height in the cold, and 0.68 eV at 300 K. The two states' parabolas cross 2.9 eV up, which is the classical barrier to capture without light. Any error in HSE06's gap passes into these energies. This capture is at the level (−2/−3), 5.05 eV above the valence-band top and 0.72 eV below the conduction-band bottom. That isn't among the levels above, since the state at a charge of −2 misses being stable by 0.01 eV where it comes nearest. In that state, with one unpaired electron and 47% of the atoms' spin on one Sb, it has 3 N at 2.06 to 2.28 Å, where Si had 4 N at 1.73 Å (of which 1 N is now 3.69 Å away), and lies 1.9 Å off the site.", "HSE06 often makes so wide a gap too narrow, by a few tenths of an eV or, in the widest, by over 2 eV, so levels may lie further from one edge or both than is given, and one just inside the true gap may be missed.", "At a charge of −3 it has moved so far that it is really an interstitial beside a vacancy."], "on DD-RSH-CAM": ["Our DFT code then relaxed the perfect cell and eight of the defect's structures in DD-RSH-CAM, on the same lattice. The perfect cell's atoms moved by up to 0.01 Å, which gained 0.00 eV, and the defect's structures were given the same moves beforehand. The valence-band top and the gap of 6.87 eV are DD-RSH-CAM's by our DFT code for the crystal's own cell, whose atoms were relaxed likewise, but on a k-mesh and with its symmetry kept. That hardly changed the gap. DD-RSH-CAM's share of exact exchange falls from 100% at short range to 25% at long range, which is the inverse of the crystal's electronic permittivity, and is half way between at 0.3 Å.", "At each structure's end our DFT code searched for a lower electronic state, with the net spin free. The atoms were held in that search, so it can miss a state that is lower only once they have moved. For the states that count it found none more than 0.03 eV lower.", "With r²SCAN, VASP also relaxed the states that are stable or nearly so in a larger supercell, of 168 atoms whose images lie 13.2 Å apart, and corrected them likewise. That changed their energies by −0.03 eV at +1, −0.04 eV at 0, +0.02 eV at −1, +0.01 eV at −2, +0.15 eV at −3, +0.18 eV at −4 and +0.24 eV at −5. DD-RSH-CAM wasn't run in that cell, and its energies at those charges are given the same changes. A still larger cell might move a level by up to as much again, either way. Any other charge takes the change of the nearest one that was repeated.", "As the Fermi level rises through the gap, the defect's charge goes from +1 to −1, then −2, then −3, then −5. (+1/−1) lies 3.68 eV above the valence-band top and 3.19 eV below the conduction-band bottom. It takes more than one electron at once (negative U), and there the charge 0 lies 0.47 eV higher. (−1/−2) lies 5.80 eV above the valence-band top and 1.08 eV below the conduction-band bottom. (−2/−3) lies 5.82 eV above the valence-band top and 1.05 eV below the conduction-band bottom. (−3/−5) lies 6.59 eV above the valence-band top and 0.28 eV below the conduction-band bottom. It takes more than one electron at once (negative U), and there the charge −4 lies 0.11 eV higher.", "Counting from the valence-band top, the study from r²SCAN's energies, in HSE06's gap of 5.8 eV, has (+1/−1) at 2.87 eV; (−1/−2) at 5.07 eV; (−2/−3) at 5.22 eV. That puts (+1/−1) 2.89 eV, (−1/−2) 0.70 eV and (−2/−3) 0.55 eV below HSE06's conduction-band bottom.", "At a charge of +1, it has 4 N at 1.92 Å, where Si had 4 N at 1.73 Å. At a charge of −1, it has 3 N at 2.02 to 2.05 Å, where Si had 4 N at 1.73 Å (of which 1 N is now 3.49 Å away), and lies 1.7 Å off the site. At a charge of −2, with one unpaired electron and 46% of the atoms' spin on one Sb, it has 3 N at 2.05 to 2.27 Å, where Si had 4 N at 1.73 Å (of which 1 N is now 3.70 Å away), and lies 1.8 Å off the site. At a charge of −3, it has 2 N at 2.09 to 2.17 Å, where Si had 4 N at 1.73 Å (of which 2 N are now 3.07 to 3.82 Å away), and lies 2.0 Å off the site, and one N atom has moved 0.8 Å away from the defect's site. At a charge of −5, it has 1 N at 2.16 Å and 1 Si at 2.60 Å, where Si had 4 N at 1.73 Å (of which 3 N are now 3.09 to 3.99 Å away), and lies 2.1 Å off the site, and 2 N atoms have moved 0.8 to 0.9 Å away from the defect's site.", "The defect's own relaxation in DD-RSH-CAM gained 0.03 eV at +1, 0.03 eV at 0, 0.02 eV at −1, 0.02 eV at −2, 0.03 eV at −3, 0.05 eV at −4 and 0.04 eV at −5.", "The following capture's numbers are only for information, and aren't settled, since one of its two states isn't counted as stable. At a charge of 0 the defect can capture an electron from the conduction-band bottom, which frees 3.67 eV. The atoms then rearrange, by 18.2 amu^½ Å in mass-weighted distance, and give 2.44 eV to phonons, so the emission peaks at 1.22 eV. Of that relaxation, 0.19 eV is the correction for the cell's size, mostly for the ions' polarisation beyond it. The motion and its forces are only those within the cell. An atom moves by 1.5 Å or more, even to the nearest copy of the final structure. Any error in DD-RSH-CAM's gap passes into these energies. So this capture's relaxation probably includes a step from one well to another, which one pair of parabolas doesn't describe, and no phonon energy, Huang–Rhys factor, barrier or width is given. This capture is at the level (0/−1), 3.21 eV above the valence-band top and 3.67 eV below the conduction-band bottom. That isn't among the levels above, since the state at a charge of 0 misses being stable by 0.47 eV where it comes nearest. In that state, with one unpaired electron and 71% of the atoms' spin on one Sb and two N, it has 4 N at 1.97 to 2.02 Å, where Si had 4 N at 1.73 Å.", "That near the conduction-band bottom, and at so high a charge, (−3/−5) may not lie in the gap at all, given the error of the correction for the cell's size. At a charge of −5 the correction for the cell's size is 5.6 eV. It takes the charge as a point, and hasn't been tested here at so high a charge, so what rests on that state is less sure than usual.", "The charge −2 is stable by only 0.01 eV, which is within this method's error, so it may not be stable at all. In the study in r²SCAN, the last electron at a charge of −5 is bound hardly more deeply, if at all, than one that traps itself in the perfect crystal, which gains perhaps 0.28 eV with its self-interaction avoided. So it may belong or pass to the host, and that charge may not be stable.", "At a charge of −3 and −5 it has moved so far that it is really an interstitial beside a vacancy."]}, "run_times": ["HSE06 single point, with a search for lower states, in our DFT code (84 atoms): 217 s on 8 vCPUs (AMD EPYC).", "HSE06 relaxation, with a search for lower states, in our DFT code (84 atoms): 79 s on 8 vCPUs (AMD EPYC).", "HSE06 band edges of the host in our DFT code (14 atoms): 9 s on 16 vCPUs (AMD EPYC).", "HSE06 relaxation of the host's own cell in our DFT code (14 atoms): 15 s on 8 vCPUs (AMD EPYC).", "HSE06 band edges of the host in our DFT code (14 atoms): 36 s on 8 vCPUs (Intel Xeon).", "HSE06 relaxation, with a search for lower states, in our DFT code, 8 runs (84 atoms): 13 to 26 s each on one H200.", "DD-RSH-CAM single point, with a search for lower states, in our DFT code (84 atoms): 264 s on 8 vCPUs (AMD EPYC).", "DD-RSH-CAM relaxation, with a search for lower states, in our DFT code (84 atoms): 142 s on 8 vCPUs (AMD EPYC).", "DD-RSH-CAM band edges of the host in our DFT code (14 atoms): 12 s on 16 vCPUs (AMD EPYC).", "DD-RSH-CAM relaxation of the host's own cell in our DFT code (14 atoms): 55 s on 8 vCPUs (Intel Xeon).", "DD-RSH-CAM band edges of the host in our DFT code (14 atoms): 49 s on 8 vCPUs (Intel Xeon).", "DD-RSH-CAM relaxation, with a search for lower states, in our DFT code, 2 runs (84 atoms): 25 to 27 s each on one H100.", "DD-RSH-CAM relaxation, with a search for lower states, in our DFT code, 6 runs (84 atoms): 18 to 41 s each on one H200.", "HSE06 single point, with a search for lower states, in our DFT code (84 atoms): 12 s on one H200.", "DD-RSH-CAM single point, with a search for lower states, in our DFT code (84 atoms): 19 s on one H200.", "HSE06 single point of a reference in our DFT code, 2 runs (2 atoms): 13 to 39 s each on 8 vCPUs (AMD EPYC).", "r²SCAN single point, with a search for lower states, in our DFT code, 5 runs (84 atoms): 31 to 66 s each on 8 vCPUs (AMD EPYC).", "r²SCAN single point of a reference in our DFT code, 2 runs (2 atoms): 3 to 6 s each on 8 vCPUs (AMD EPYC).", "G₀W₀ of the host in our DFT code (14 atoms): 8 s on 16 vCPUs (AMD EPYC).", "G₀W₀ of a doped supercell in our DFT code, 3 runs (84 atoms): 50 to 88 s each on 16 vCPUs (Intel Xeon)."]}